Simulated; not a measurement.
{"material": "amorphous Sr₀.₇Y₀.₃O₁.₁₅ on GaN", "family": "amorphous insulators on GaN and silicon carbide", "design": {"channel": "GaN", "host": "Sr", "guest": "Y", "share": 0.3, "nitrogen": 0}, "what": "one periodic stack of amorphous Sr₀.₇Y₀.₃O₁.₁₅ and GaN(0001), with two interfaces", "formula": "Ga120Sr33Y14H18N120O63", "method": "Quenched from the melt with the learned potential PET-MAD, and partly relaxed in r²SCAN with the channel's inner planes held. The barriers use this stack's line-up, HSE06 edges for the channel, and dielectric-dependent PBE0 edges for the vibrating glass. The channel is two mirrored halves, whose backs are capped with hydrogen and face each other across a gap.", "check_against_measurements": {"summary": "Barriers for holes were compared with 18 photoemission values from three groups, mostly of simple oxides on GaN. A change of insulator within one group's values was 0.63 eV off, against 1.03 eV for predicting no change, but among the metal oxides alone it was hardly better than predicting no change. Barriers for electrons failed the same check (1.6 eV off, no better than no change), and oxynitrides, the interface's own dipole and the other properties are unchecked.", "properties": {"barrier for holes": {"bar": "missed, with an error in a change of 0.63 eV, where 0.5 was allowed and predicting no change gives 1.03", "least_change_taken_as_resolved": "0.65 eV"}}, "failed": {"barrier for electrons": "an error in a change of 1.63 eV, against a bar of 0.50 and 1.60 for predicting no change"}}, "known_limit": "Against 12 measured cases on GaN and SiC, ten of this method's conduction edges were within about 0.8 eV, as often high as low. MgO's was about 3 eV too low, and that of an oxide of Al and Ti 1.5 eV too high. So a change in the barrier for electrons between insulators was no better than predicting none.", "caveats": ["By our own rule, a cell is partly crystallised if its cations' strongest Bragg peak is over half a perfect crystal's. Glassy ones have 0.15 to 0.4 of it, and some lie between.", "The hybrid's gaps of these glasses can miss those of real films by about 2 eV either way. Silica's is 9.9 eV against a measured 8.9 (Afanas'ev and Stesmans, 2000), and MgO's barriers on GaN are 2.3 eV for holes and 0.1 for electrons, against a measured 1.2 and 2.8 (Supardan and colleagues, 2019)."], "quench_ps": 13.8, "partly_crystallised": false, "strongest_bragg_peak_of_the_cations": 0.283, "barriers_ev": {"electrons": 1.24, "holes": 0.277}, "r2scan_gap_at_one_k_point_ev": 1.63, "largest_force_left_ev_angstrom": 0.321, "structure_from_learned_potential": {"lattice_angstrom": [[9.567, 5.524, 0.0], [-9.567, 5.524, 0.0], [0.0, 0.0, 49.585]], "sites_fractional": [["Ga", 0.9922, 0.4952, 0.558], ["Ga", 0.1839, 0.831, 0.5645], ["Ga", 0.9992, 0.0017, 0.5674], ["Ga", 0.1715, 0.3564, 0.5659], ["Ga", 0.33, 0.6842, 0.5659], ["Ga", 0.328, 0.1682, 0.5663], ["Ga", 0.5083, 0.5031, 0.5684], ["Ga", 0.67, 0.8365, 0.5699], ["Ga", 0.4988, 0.9997, 0.5557], ["Ga", 0.6566, 0.3232, 0.5687], ["Ga", 0.8556, 0.6709, 0.5683], ["Ga", 0.8343, 0.1634, 0.5686], ["N", 0.159, 0.6585, 0.5501], ["N", 0.3343, 0.0057, 0.5509], ["N", 0.164, 0.1781, 0.5543], ["N", 0.3453, 0.5183, 0.5543], ["N", 0.5052, 0.8342, 0.5522], ["N", 0.4975, 0.3329, 0.5534], ["N", 0.6804, 0.6725, 0.5562], ["N", 0.8318, 0.9986, 0.5537], ["N", 0.6704, 0.1665, 0.5529], ["N", 0.8231, 0.4919, 0.5533], ["N", 0.0161, 0.841, 0.5539], ["N", 0.9945, 0.3296, 0.5522], ["Ga", 0.1671, 0.6668, 0.5113], ["Ga", 0.331, 0.0013, 0.5117], ["Ga", 0.1656, 0.1677, 0.5144], ["Ga", 0.3359, 0.5022, 0.5143], ["Ga", 0.5017, 0.8305, 0.5125], ["Ga", 0.4996, 0.3335, 0.5142], ["Ga", 0.6687, 0.6678, 0.5154], ["Ga", 0.8326, 0.9993, 0.5144], ["Ga", 0.6709, 0.1703, 0.513], ["Ga", 0.8294, 0.4994, 0.5131], ["Ga", 0.0015, 0.8347, 0.5142], ["Ga", 0.9994, 0.3304, 0.5126], ["N", 0.0, 0.5, 0.5006], ["N", 0.1667, 0.8333, 0.5006], ["N", 0.0, 0.0, 0.5006], ["N", 0.1667, 0.3333, 0.5006], ["N", 0.3333, 0.6667, 0.5006], ["N", 0.3333, 0.1667, 0.5006], ["N", 0.5, 0.5, 0.5006], ["N", 0.6667, 0.8333, 0.5006], ["N", 0.5, 0.0, 0.5006], ["N", 0.6667, 0.3333, 0.5006], ["N", 0.8333, 0.6667, 0.5006], ["N", 0.8333, 0.1667, 0.5006], ["Ga", 0.0, 0.5, 0.4611], ["Ga", 0.1667, 0.8333, 0.4611], ["Ga", 0.0, 0.0, 0.4611], ["Ga", 0.1667, 0.3333, 0.4611], ["Ga", 0.3333, 0.6667, 0.4611], ["Ga", 0.3333, 0.1667, 0.4611], ["Ga", 0.5, 0.5, 0.4611], ["Ga", 0.6667, 0.8333, 0.4611], ["Ga", 0.5, 0.0, 0.4611], ["Ga", 0.6667, 0.3333, 0.4611], ["Ga", 0.8333, 0.6667, 0.4611], ["Ga", 0.8333, 0.1667, 0.4611], ["N", 0.1667, 0.6667, 0.4482], ["N", 0.3333, 1.0, 0.4482], ["N", 0.1667, 0.1667, 0.4482], ["N", 0.3333, 0.5, 0.4482], ["N", 0.5, 0.8333, 0.4482], ["N", 0.5, 0.3333, 0.4482], ["N", 0.6667, 0.6667, 0.4482], ["N", 0.8333, 1.0, 0.4482], ["N", 0.6667, 0.1667, 0.4482], ["N", 0.8333, 0.5, 0.4482], ["N", 0.0, 0.8333, 0.4482], ["N", 1.0, 0.3333, 0.4482], ["Ga", 0.1667, 0.6667, 0.4087], ["Ga", 0.3333, 1.0, 0.4087], ["Ga", 0.1667, 0.1667, 0.4087], ["Ga", 0.3333, 0.5, 0.4087], ["Ga", 0.5, 0.8333, 0.4087], ["Ga", 0.5, 0.3333, 0.4087], ["Ga", 0.6667, 0.6667, 0.4087], ["Ga", 0.8333, 1.0, 0.4087], ["Ga", 0.6667, 0.1667, 0.4087], ["Ga", 0.8333, 0.5, 0.4087], ["Ga", 0.0, 0.8333, 0.4087], ["Ga", 1.0, 0.3333, 0.4087], ["N", 0.0, 0.5, 0.3958], ["N", 0.1667, 0.8333, 0.3958], ["N", 0.0, 0.0, 0.3958], ["N", 0.1667, 0.3333, 0.3958], ["N", 0.3333, 0.6667, 0.3958], ["N", 0.3333, 0.1667, 0.3958], ["N", 0.5, 0.5, 0.3958], ["N", 0.6667, 0.8333, 0.3958], ["N", 0.5, 0.0, 0.3958], ["N", 0.6667, 0.3333, 0.3958], ["N", 0.8333, 0.6667, 0.3958], ["N", 0.8333, 0.1667, 0.3958], ["Ga", 0.0, 0.5, 0.3563], ["Ga", 0.1667, 0.8333, 0.3563], ["Ga", 0.0, 0.0, 0.3563], ["Ga", 0.1667, 0.3333, 0.3563], ["Ga", 0.3333, 0.6667, 0.3563], ["Ga", 0.3333, 0.1667, 0.3563], ["Ga", 0.5, 0.5, 0.3563], ["Ga", 0.6667, 0.8333, 0.3563], ["Ga", 0.5, 0.0, 0.3563], ["Ga", 0.6667, 0.3333, 0.3563], ["Ga", 0.8333, 0.6667, 0.3563], ["Ga", 0.8333, 0.1667, 0.3563], ["N", 0.1667, 0.6667, 0.3434], ["N", 0.3333, 1.0, 0.3434], ["N", 0.1667, 0.1667, 0.3434], ["N", 0.3333, 0.5, 0.3434], ["N", 0.5, 0.8333, 0.3434], ["N", 0.5, 0.3333, 0.3434], ["N", 0.6667, 0.6667, 0.3434], ["N", 0.8333, 1.0, 0.3434], ["N", 0.6667, 0.1667, 0.3434], ["N", 0.8333, 0.5, 0.3434], ["N", 0.0, 0.8333, 0.3434], ["N", 1.0, 0.3333, 0.3434], ["H", 0.3333, 1.0, 0.3229], ["H", 0.1667, 0.1667, 0.3229], ["H", 0.3333, 0.5, 0.3229], ["H", 0.5, 0.8333, 0.3229], ["H", 0.6667, 0.6667, 0.3229], ["H", 0.6667, 0.1667, 0.3229], ["H", 0.8333, 0.5, 0.3229], ["H", 0.0, 0.8333, 0.3229], ["H", 1.0, 0.3333, 0.3229], ["Ga", 0.0093, 0.5007, 0.9959], ["Ga", 0.1687, 0.8409, 0.9991], ["Ga", 0.981, 0.9849, 0.9975], ["Ga", 0.1689, 0.3246, 0.9953], ["Ga", 0.3324, 0.6628, 0.0085], ["Ga", 0.3459, 0.1705, 0.999], ["Ga", 0.5069, 0.5211, 0.0022], ["Ga", 0.6547, 0.8111, 0.999], ["Ga", 0.4971, 0.9919, 0.9999], ["Ga", 0.6696, 0.3493, 0.9984], ["Ga", 0.8394, 0.6662, 0.0108], ["Ga", 0.826, 0.1657, 0.9966], ["N", 0.1677, 0.6702, 0.0126], ["N", 0.3362, 0.0003, 0.0134], ["N", 0.1629, 0.1554, 0.0099], ["N", 0.3275, 0.493, 0.0136], ["N", 0.5012, 0.8287, 0.0143], ["N", 0.5027, 0.3473, 0.0126], ["N", 0.6764, 0.6689, 0.0172], ["N", 0.8185, 0.9933, 0.0109], ["N", 0.6617, 0.1719, 0.011], ["N", 0.8437, 0.5, 0.0131], ["N", 0.0034, 0.8357, 0.0144], ["N", 0.0019, 0.3297, 0.01], ["Ga", 0.1639, 0.667, 0.0527], ["Ga", 0.3341, 0.0005, 0.0522], ["Ga", 0.1662, 0.1651, 0.0505], ["Ga", 0.3314, 0.4959, 0.0534], ["Ga", 0.5024, 0.8354, 0.0536], ["Ga", 0.5004, 0.3344, 0.052], ["Ga", 0.666, 0.6674, 0.0553], ["Ga", 0.8316, 0.9998, 0.0511], ["Ga", 0.6666, 0.1675, 0.0511], ["Ga", 0.8343, 0.4961, 0.0532], ["Ga", 0.0036, 0.8375, 0.0537], ["Ga", 0.0006, 0.3323, 0.0504], ["N", 0.0, 0.5, 0.0653], ["N", 0.1667, 0.8333, 0.0653], ["N", 0.0, 0.0, 0.0653], ["N", 0.1667, 0.3333, 0.0653], ["N", 0.3333, 0.6667, 0.0653], ["N", 0.3333, 0.1667, 0.0653], ["N", 0.5, 0.5, 0.0653], ["N", 0.6667, 0.8333, 0.0653], ["N", 0.5, 0.0, 0.0653], ["N", 0.6667, 0.3333, 0.0653], ["N", 0.8333, 0.6667, 0.0653], ["N", 0.8333, 0.1667, 0.0653], ["Ga", 0.0, 0.5, 0.1048], ["Ga", 0.1667, 0.8333, 0.1048], ["Ga", 0.0, 0.0, 0.1048], ["Ga", 0.1667, 0.3333, 0.1048], ["Ga", 0.3333, 0.6667, 0.1048], ["Ga", 0.3333, 0.1667, 0.1048], ["Ga", 0.5, 0.5, 0.1048], ["Ga", 0.6667, 0.8333, 0.1048], ["Ga", 0.5, 0.0, 0.1048], ["Ga", 0.6667, 0.3333, 0.1048], ["Ga", 0.8333, 0.6667, 0.1048], ["Ga", 0.8333, 0.1667, 0.1048], ["N", 0.1667, 0.6667, 0.1177], ["N", 0.3333, 1.0, 0.1177], ["N", 0.1667, 0.1667, 0.1177], ["N", 0.3333, 0.5, 0.1177], ["N", 0.5, 0.8333, 0.1177], ["N", 0.5, 0.3333, 0.1177], ["N", 0.6667, 0.6667, 0.1177], ["N", 0.8333, 1.0, 0.1177], ["N", 0.6667, 0.1667, 0.1177], ["N", 0.8333, 0.5, 0.1177], ["N", 0.0, 0.8333, 0.1177], ["N", 1.0, 0.3333, 0.1177], ["Ga", 0.1667, 0.6667, 0.1571], ["Ga", 0.3333, 1.0, 0.1571], ["Ga", 0.1667, 0.1667, 0.1571], ["Ga", 0.3333, 0.5, 0.1571], ["Ga", 0.5, 0.8333, 0.1571], ["Ga", 0.5, 0.3333, 0.1571], ["Ga", 0.6667, 0.6667, 0.1571], ["Ga", 0.8333, 1.0, 0.1571], ["Ga", 0.6667, 0.1667, 0.1571], ["Ga", 0.8333, 0.5, 0.1571], ["Ga", 0.0, 0.8333, 0.1571], ["Ga", 1.0, 0.3333, 0.1571], ["N", 0.0, 0.5, 0.17], ["N", 0.1667, 0.8333, 0.17], ["N", 0.0, 0.0, 0.17], ["N", 0.1667, 0.3333, 0.17], ["N", 0.3333, 0.6667, 0.17], ["N", 0.3333, 0.1667, 0.17], ["N", 0.5, 0.5, 0.17], ["N", 0.6667, 0.8333, 0.17], ["N", 0.5, 0.0, 0.17], ["N", 0.6667, 0.3333, 0.17], ["N", 0.8333, 0.6667, 0.17], ["N", 0.8333, 0.1667, 0.17], ["Ga", 0.0, 0.5, 0.2095], ["Ga", 0.1667, 0.8333, 0.2095], ["Ga", 0.0, 0.0, 0.2095], ["Ga", 0.1667, 0.3333, 0.2095], ["Ga", 0.3333, 0.6667, 0.2095], ["Ga", 0.3333, 0.1667, 0.2095], ["Ga", 0.5, 0.5, 0.2095], ["Ga", 0.6667, 0.8333, 0.2095], ["Ga", 0.5, 0.0, 0.2095], ["Ga", 0.6667, 0.3333, 0.2095], ["Ga", 0.8333, 0.6667, 0.2095], ["Ga", 0.8333, 0.1667, 0.2095], ["N", 0.1667, 0.6667, 0.2224], ["N", 0.3333, 1.0, 0.2224], ["N", 0.1667, 0.1667, 0.2224], ["N", 0.3333, 0.5, 0.2224], ["N", 0.5, 0.8333, 0.2224], ["N", 0.5, 0.3333, 0.2224], ["N", 0.6667, 0.6667, 0.2224], ["N", 0.8333, 1.0, 0.2224], ["N", 0.6667, 0.1667, 0.2224], ["N", 0.8333, 0.5, 0.2224], ["N", 0.0, 0.8333, 0.2224], ["N", 1.0, 0.3333, 0.2224], ["H", 0.3333, 1.0, 0.243], ["H", 0.1667, 0.1667, 0.243], ["H", 0.3333, 0.5, 0.243], ["H", 0.5, 0.8333, 0.243], ["H", 0.6667, 0.6667, 0.243], ["H", 0.6667, 0.1667, 0.243], ["H", 0.8333, 0.5, 0.243], ["H", 0.0, 0.8333, 0.243], ["H", 1.0, 0.3333, 0.243], ["O", 0.9243, 0.1119, 0.9011], ["Y", 0.5992, 0.1685, 0.9474], ["Y", 0.0365, 0.9852, 0.8174], ["Sr", 0.3925, 0.0157, 0.8813], ["Sr", 0.0295, 0.6493, 0.8048], ["Sr", 0.146, 0.2149, 0.6214], ["O", 0.583, 0.3243, 0.6684], ["O", 0.3643, 0.055, 0.6507], ["Sr", 0.3867, 0.326, 0.8716], ["Sr", 0.528, 0.793, 0.6903], ["Sr", 0.379, 0.5772, 0.6299], ["O", 0.0525, 0.3783, 0.7166], ["O", 0.0405, 0.5353, 0.96], ["O", 0.061, 0.7973, 0.7006], ["O", 0.2882, 0.2611, 0.7074], ["Y", 0.702, 0.6761, 0.8128], ["O", 0.2779, 0.7782, 0.8995], ["O", 0.9235, 0.6682, 0.6024], ["O", 0.2232, 0.1013, 0.79], ["Sr", 0.1668, 0.2051, 0.7496], ["Sr", 0.381, 0.6966, 0.8067], ["O", 0.9237, 0.7537, 0.9016], ["O", 0.1663, 0.417, 0.6007], ["Sr", 0.4044, 0.699, 0.8717], ["Sr", 0.346, 0.3462, 0.8091], ["Sr", 0.7359, 0.6829, 0.6261], ["O", 0.9928, 0.211, 0.659], ["O", 0.2034, 0.3227, 0.9592], ["O", 0.4627, 0.208, 0.8425], ["O", 0.6143, 0.7679, 0.784], ["O", 0.6439, 0.8403, 0.6071], ["O", 0.2736, 0.135, 0.9016], ["Sr", 0.5158, 0.9733, 0.7501], ["Sr", 0.9729, 0.3967, 0.6317], ["Sr", 0.7282, 0.991, 0.8579], ["O", 0.1784, 0.5425, 0.659], ["Y", 0.0368, 0.3526, 0.8538], ["O", 0.6847, 0.8906, 0.7278], ["Sr", 0.1678, 0.6656, 0.7022], ["Sr", 0.1703, 0.0718, 0.9442], ["O", 0.4017, 0.1819, 0.9635], ["O", 0.3938, 0.9079, 0.7072], ["O", 0.8429, 0.8514, 0.8476], ["O", 0.9757, 0.9841, 0.604], ["O", 0.6574, 0.5455, 0.7218], ["Y", 0.8306, 0.0155, 0.6375], ["Y", 0.0602, 0.4279, 0.7588], ["O", 0.2977, 0.8401, 0.7841], ["O", 0.5505, 0.6541, 0.9727], ["Sr", 0.845, 0.1474, 0.71], ["O", 0.3779, 0.5591, 0.7058], ["O", 0.6126, 0.1439, 0.9063], ["O", 0.0453, 0.6097, 0.7506], ["Y", 0.3722, 0.0074, 0.8146], ["Y", 0.8012, 0.1781, 0.7969], ["O", 0.5993, 0.4787, 0.7874], ["Sr", 0.0054, 0.3246, 0.9308], ["O", 0.888, 0.4011, 0.788], ["O", 0.1523, 0.8473, 0.9628], ["O", 0.3346, 0.3613, 0.6519], ["Y", 0.1915, 0.3845, 0.6853], ["Sr", 0.5353, 0.0188, 0.6188], ["Y", 0.5272, 0.109, 0.6847], ["O", 0.9947, 0.9784, 0.7327], ["Sr", 0.74, 0.353, 0.8804], ["O", 0.8012, 0.5657, 0.8436], ["O", 0.9232, 0.9226, 0.9629], ["O", 0.9123, 0.1768, 0.7588], ["Sr", 0.8331, 0.7682, 0.6997], ["Sr", 0.4838, 0.419, 0.942], ["Y", 0.8259, 0.929, 0.7632], ["O", 0.6855, 0.3974, 0.9621], ["O", 0.584, 0.1237, 0.7908], ["O", 0.6315, 0.7968, 0.8928], ["Sr", 0.7544, 0.9501, 0.9313], ["O", 0.1604, 0.5651, 0.8373], ["O", 0.6238, 0.269, 0.604], ["O", 0.8017, 0.1695, 0.9599], ["O", 0.1488, 0.2308, 0.8462], ["O", 0.9313, 0.9042, 0.6562], ["O", 0.4625, 0.8974, 0.8421], ["O", 0.5161, 0.4887, 0.6051], ["O", 0.8663, 0.0278, 0.8052], ["Sr", 0.6704, 0.3524, 0.8167], ["O", 0.988, 0.437, 0.8893], ["O", 0.6497, 0.0228, 0.6614], ["O", 0.2607, 0.4502, 0.7752], ["O", 0.2958, 0.1303, 0.6022], ["Sr", 0.7396, 0.4186, 0.747], ["O", 0.8394, 0.1676, 0.6055], ["Sr", 0.0687, 0.6847, 0.8723], ["Sr", 0.0447, 0.0097, 0.8807], ["Sr", 0.5013, 0.5826, 0.7507], ["Y", 0.5035, 0.4489, 0.6895], ["O", 0.6557, 0.1912, 0.7217], ["Sr", 0.1567, 0.029, 0.6866], ["Y", 0.4684, 0.2827, 0.6307], ["O", 0.8196, 0.2422, 0.8412], ["O", 0.3026, 0.808, 0.5921], ["Y", 0.7287, 0.6736, 0.8781], ["O", 0.6081, 0.6513, 0.6658], ["O", 0.4957, 0.9539, 0.9637], ["O", 0.5062, 0.5809, 0.84], ["Sr", 0.1138, 0.8519, 0.751], ["Sr", 0.2836, 0.7488, 0.9447], ["O", 0.1599, 0.9022, 0.8398], ["Sr", 0.9189, 0.6728, 0.9456], ["Sr", 0.1152, 0.8855, 0.6248], ["O", 0.9219, 0.8049, 0.7883], ["O", 0.5972, 0.4657, 0.8994]]}, "structure_after_r2scan": {"lattice_angstrom": [[9.567, 5.524, 0.0], [-9.567, 5.524, 0.0], [0.0, 0.0, 49.585]], "sites_fractional": [["Ga", 0.9925, 0.4947, 0.5589], ["Ga", 0.1822, 0.8296, 0.5647], ["Ga", 0.9965, 0.9974, 0.5681], ["Ga", 0.1706, 0.3553, 0.5657], ["Ga", 0.3273, 0.681, 0.5662], ["Ga", 0.3256, 0.1667, 0.5666], ["Ga", 0.507, 0.5009, 0.5686], ["Ga", 0.6677, 0.8355, 0.5699], ["Ga", 0.4987, 0.9999, 0.5566], ["Ga", 0.6535, 0.3196, 0.5691], ["Ga", 0.8527, 0.6678, 0.569], ["Ga", 0.8355, 0.1632, 0.5685], ["N", 0.1583, 0.6577, 0.55], ["N", 0.3335, 0.0047, 0.5512], ["N", 0.1611, 0.1756, 0.5544], ["N", 0.3448, 0.5168, 0.5542], ["N", 0.5022, 0.8329, 0.5524], ["N", 0.4958, 0.3308, 0.5534], ["N", 0.6788, 0.6712, 0.5563], ["N", 0.8307, 0.997, 0.5537], ["N", 0.6706, 0.1654, 0.5528], ["N", 0.8223, 0.4899, 0.5537], ["N", 0.0139, 0.8376, 0.554], ["N", 0.9947, 0.3298, 0.5519], ["Ga", 0.1669, 0.6665, 0.5115], ["Ga", 0.3312, 0.0014, 0.5121], ["Ga", 0.165, 0.1675, 0.5147], ["Ga", 0.3361, 0.5024, 0.5145], ["Ga", 0.5014, 0.8306, 0.5128], ["Ga", 0.4993, 0.3332, 0.5144], ["Ga", 0.6687, 0.6677, 0.5157], ["Ga", 0.8326, 0.9992, 0.5147], ["Ga", 0.6707, 0.17, 0.5133], ["Ga", 0.8293, 0.499, 0.5136], ["Ga", 0.0013, 0.8344, 0.5145], ["Ga", 0.9993, 0.3308, 0.5128], ["N", 0.0, 0.5, 0.5006], ["N", 0.1667, 0.8333, 0.5006], ["N", 0.0, 0.0, 0.5006], ["N", 0.1667, 0.3333, 0.5006], ["N", 0.3333, 0.6667, 0.5006], ["N", 0.3333, 0.1667, 0.5006], ["N", 0.5, 0.5, 0.5006], ["N", 0.6667, 0.8333, 0.5006], ["N", 0.5, 0.0, 0.5006], ["N", 0.6667, 0.3333, 0.5006], ["N", 0.8333, 0.6667, 0.5006], ["N", 0.8333, 0.1667, 0.5006], ["Ga", 0.0, 0.5, 0.4611], ["Ga", 0.1667, 0.8333, 0.4611], ["Ga", 0.0, 0.0, 0.4611], ["Ga", 0.1667, 0.3333, 0.4611], ["Ga", 0.3333, 0.6667, 0.4611], ["Ga", 0.3333, 0.1667, 0.4611], ["Ga", 0.5, 0.5, 0.4611], ["Ga", 0.6667, 0.8333, 0.4611], ["Ga", 0.5, 0.0, 0.4611], ["Ga", 0.6667, 0.3333, 0.4611], ["Ga", 0.8333, 0.6667, 0.4611], ["Ga", 0.8333, 0.1667, 0.4611], ["N", 0.1667, 0.6667, 0.4482], ["N", 0.3333, 1.0, 0.4482], ["N", 0.1667, 0.1667, 0.4482], ["N", 0.3333, 0.5, 0.4482], ["N", 0.5, 0.8333, 0.4482], ["N", 0.5, 0.3333, 0.4482], ["N", 0.6667, 0.6667, 0.4482], ["N", 0.8333, 1.0, 0.4482], ["N", 0.6667, 0.1667, 0.4482], ["N", 0.8333, 0.5, 0.4482], ["N", 0.0, 0.8333, 0.4482], ["N", 1.0, 0.3333, 0.4482], ["Ga", 0.1667, 0.6667, 0.4087], ["Ga", 0.3333, 1.0, 0.4087], ["Ga", 0.1667, 0.1667, 0.4087], ["Ga", 0.3333, 0.5, 0.4087], ["Ga", 0.5, 0.8333, 0.4087], ["Ga", 0.5, 0.3333, 0.4087], ["Ga", 0.6667, 0.6667, 0.4087], ["Ga", 0.8333, 1.0, 0.4087], ["Ga", 0.6667, 0.1667, 0.4087], ["Ga", 0.8333, 0.5, 0.4087], ["Ga", 0.0, 0.8333, 0.4087], ["Ga", 1.0, 0.3333, 0.4087], ["N", 0.0, 0.5, 0.3958], ["N", 0.1667, 0.8333, 0.3958], ["N", 0.0, 0.0, 0.3958], ["N", 0.1667, 0.3333, 0.3958], ["N", 0.3333, 0.6667, 0.3958], ["N", 0.3333, 0.1667, 0.3958], ["N", 0.5, 0.5, 0.3958], ["N", 0.6667, 0.8333, 0.3958], ["N", 0.5, 0.0, 0.3958], ["N", 0.6667, 0.3333, 0.3958], ["N", 0.8333, 0.6667, 0.3958], ["N", 0.8333, 0.1667, 0.3958], ["Ga", 0.0, 0.5, 0.3563], ["Ga", 0.1667, 0.8333, 0.3563], ["Ga", 0.0, 0.0, 0.3563], ["Ga", 0.1667, 0.3333, 0.3563], ["Ga", 0.3333, 0.6667, 0.3563], ["Ga", 0.3333, 0.1667, 0.3563], ["Ga", 0.5, 0.5, 0.3563], ["Ga", 0.6667, 0.8333, 0.3563], ["Ga", 0.5, 0.0, 0.3563], ["Ga", 0.6667, 0.3333, 0.3563], ["Ga", 0.8333, 0.6667, 0.3563], ["Ga", 0.8333, 0.1667, 0.3563], ["N", 0.1667, 0.6667, 0.3434], ["N", 0.3333, 1.0, 0.3434], ["N", 0.1667, 0.1667, 0.3434], ["N", 0.3333, 0.5, 0.3434], ["N", 0.5, 0.8333, 0.3434], ["N", 0.5, 0.3333, 0.3434], ["N", 0.6667, 0.6667, 0.3434], ["N", 0.8333, 1.0, 0.3434], ["N", 0.6667, 0.1667, 0.3434], ["N", 0.8333, 0.5, 0.3434], ["N", 0.0, 0.8333, 0.3434], ["N", 1.0, 0.3333, 0.3434], ["H", 0.3333, 1.0, 0.3229], ["H", 0.1667, 0.1667, 0.3229], ["H", 0.3333, 0.5, 0.3229], ["H", 0.5, 0.8333, 0.3229], ["H", 0.6667, 0.6667, 0.3229], ["H", 0.6667, 0.1667, 0.3229], ["H", 0.8333, 0.5, 0.3229], ["H", 0.0, 0.8333, 0.3229], ["H", 1.0, 0.3333, 0.3229], ["Ga", 0.0119, 0.4991, 0.9964], ["Ga", 0.1657, 0.8314, 0.9989], ["Ga", 0.9885, 0.9943, 0.9972], ["Ga", 0.1703, 0.3283, 0.996], ["Ga", 0.3482, 0.6632, 0.0044], ["Ga", 0.3387, 0.1646, 0.9978], ["Ga", 0.4979, 0.5165, 0.0017], ["Ga", 0.6494, 0.8177, 0.0007], ["Ga", 0.4935, 0.9925, 0.0002], ["Ga", 0.6686, 0.3477, 0.9981], ["Ga", 0.8406, 0.6685, 0.0087], ["Ga", 0.8255, 0.1653, 0.9967], ["N", 0.1759, 0.6664, 0.0117], ["N", 0.3306, 0.997, 0.0131], ["N", 0.1645, 0.1592, 0.0105], ["N", 0.3245, 0.489, 0.0153], ["N", 0.5008, 0.8363, 0.0161], ["N", 0.4991, 0.3436, 0.0114], ["N", 0.6742, 0.6672, 0.015], ["N", 0.8203, 0.9941, 0.0111], ["N", 0.6606, 0.1715, 0.0111], ["N", 0.8438, 0.5016, 0.0125], ["N", 0.0038, 0.8375, 0.0139], ["N", 0.9998, 0.3272, 0.0105], ["Ga", 0.1669, 0.6667, 0.0516], ["Ga", 0.3334, 0.0001, 0.0519], ["Ga", 0.1667, 0.166, 0.0504], ["Ga", 0.3307, 0.497, 0.0537], ["Ga", 0.5004, 0.8348, 0.0542], ["Ga", 0.4993, 0.334, 0.0513], ["Ga", 0.6661, 0.667, 0.054], ["Ga", 0.8317, 0.0001, 0.0509], ["Ga", 0.6663, 0.1671, 0.0509], ["Ga", 0.8347, 0.4972, 0.0526], ["Ga", 0.0032, 0.8372, 0.0531], ["Ga", 0.0006, 0.3319, 0.0504], ["N", 0.0, 0.5, 0.0653], ["N", 0.1667, 0.8333, 0.0653], ["N", 0.0, 0.0, 0.0653], ["N", 0.1667, 0.3333, 0.0653], ["N", 0.3333, 0.6667, 0.0653], ["N", 0.3333, 0.1667, 0.0653], ["N", 0.5, 0.5, 0.0653], ["N", 0.6667, 0.8333, 0.0653], ["N", 0.5, 0.0, 0.0653], ["N", 0.6667, 0.3333, 0.0653], ["N", 0.8333, 0.6667, 0.0653], ["N", 0.8333, 0.1667, 0.0653], ["Ga", 0.0, 0.5, 0.1048], ["Ga", 0.1667, 0.8333, 0.1048], ["Ga", 0.0, 0.0, 0.1048], ["Ga", 0.1667, 0.3333, 0.1048], ["Ga", 0.3333, 0.6667, 0.1048], ["Ga", 0.3333, 0.1667, 0.1048], ["Ga", 0.5, 0.5, 0.1048], ["Ga", 0.6667, 0.8333, 0.1048], ["Ga", 0.5, 0.0, 0.1048], ["Ga", 0.6667, 0.3333, 0.1048], ["Ga", 0.8333, 0.6667, 0.1048], ["Ga", 0.8333, 0.1667, 0.1048], ["N", 0.1667, 0.6667, 0.1177], ["N", 0.3333, 1.0, 0.1177], ["N", 0.1667, 0.1667, 0.1177], ["N", 0.3333, 0.5, 0.1177], ["N", 0.5, 0.8333, 0.1177], ["N", 0.5, 0.3333, 0.1177], ["N", 0.6667, 0.6667, 0.1177], ["N", 0.8333, 1.0, 0.1177], ["N", 0.6667, 0.1667, 0.1177], ["N", 0.8333, 0.5, 0.1177], ["N", 0.0, 0.8333, 0.1177], ["N", 1.0, 0.3333, 0.1177], ["Ga", 0.1667, 0.6667, 0.1571], ["Ga", 0.3333, 1.0, 0.1571], ["Ga", 0.1667, 0.1667, 0.1571], ["Ga", 0.3333, 0.5, 0.1571], ["Ga", 0.5, 0.8333, 0.1571], ["Ga", 0.5, 0.3333, 0.1571], ["Ga", 0.6667, 0.6667, 0.1571], ["Ga", 0.8333, 1.0, 0.1571], ["Ga", 0.6667, 0.1667, 0.1571], ["Ga", 0.8333, 0.5, 0.1571], ["Ga", 0.0, 0.8333, 0.1571], ["Ga", 1.0, 0.3333, 0.1571], ["N", 0.0, 0.5, 0.17], ["N", 0.1667, 0.8333, 0.17], ["N", 0.0, 0.0, 0.17], ["N", 0.1667, 0.3333, 0.17], ["N", 0.3333, 0.6667, 0.17], ["N", 0.3333, 0.1667, 0.17], ["N", 0.5, 0.5, 0.17], ["N", 0.6667, 0.8333, 0.17], ["N", 0.5, 0.0, 0.17], ["N", 0.6667, 0.3333, 0.17], ["N", 0.8333, 0.6667, 0.17], ["N", 0.8333, 0.1667, 0.17], ["Ga", 0.0, 0.5, 0.2095], ["Ga", 0.1667, 0.8333, 0.2095], ["Ga", 0.0, 0.0, 0.2095], ["Ga", 0.1667, 0.3333, 0.2095], ["Ga", 0.3333, 0.6667, 0.2095], ["Ga", 0.3333, 0.1667, 0.2095], ["Ga", 0.5, 0.5, 0.2095], ["Ga", 0.6667, 0.8333, 0.2095], ["Ga", 0.5, 0.0, 0.2095], ["Ga", 0.6667, 0.3333, 0.2095], ["Ga", 0.8333, 0.6667, 0.2095], ["Ga", 0.8333, 0.1667, 0.2095], ["N", 0.1667, 0.6667, 0.2224], ["N", 0.3333, 1.0, 0.2224], ["N", 0.1667, 0.1667, 0.2224], ["N", 0.3333, 0.5, 0.2224], ["N", 0.5, 0.8333, 0.2224], ["N", 0.5, 0.3333, 0.2224], ["N", 0.6667, 0.6667, 0.2224], ["N", 0.8333, 1.0, 0.2224], ["N", 0.6667, 0.1667, 0.2224], ["N", 0.8333, 0.5, 0.2224], ["N", 0.0, 0.8333, 0.2224], ["N", 1.0, 0.3333, 0.2224], ["H", 0.3333, 1.0, 0.243], ["H", 0.1667, 0.1667, 0.243], ["H", 0.3333, 0.5, 0.243], ["H", 0.5, 0.8333, 0.243], ["H", 0.6667, 0.6667, 0.243], ["H", 0.6667, 0.1667, 0.243], ["H", 0.8333, 0.5, 0.243], ["H", 0.0, 0.8333, 0.243], ["H", 1.0, 0.3333, 0.243], ["O", 0.9268, 0.1326, 0.8976], ["Y", 0.5993, 0.1616, 0.9473], ["Y", 0.0291, 0.9723, 0.8157], ["Sr", 0.404, 0.0479, 0.8796], ["Sr", 0.0386, 0.6555, 0.7995], ["Sr", 0.1307, 0.2106, 0.6208], ["O", 0.5587, 0.3071, 0.6697], ["O", 0.3556, 0.0395, 0.6487], ["Sr", 0.4331, 0.3886, 0.8703], ["Sr", 0.5184, 0.7841, 0.6905], ["Sr", 0.3774, 0.5699, 0.6311], ["O", 0.03, 0.3843, 0.7129], ["O", 0.0326, 0.5141, 0.9601], ["O", 0.0493, 0.7952, 0.6979], ["O", 0.2689, 0.2547, 0.7079], ["Y", 0.6935, 0.6858, 0.8144], ["O", 0.288, 0.8127, 0.9007], ["O", 0.9179, 0.6621, 0.603], ["O", 0.2307, 0.1133, 0.7915], ["Sr", 0.1607, 0.2032, 0.7518], ["Sr", 0.389, 0.7288, 0.8095], ["O", 0.9536, 0.7948, 0.9042], ["O", 0.1656, 0.4206, 0.5999], ["Sr", 0.422, 0.7348, 0.8733], ["Sr", 0.338, 0.3614, 0.8102], ["Sr", 0.7332, 0.685, 0.6275], ["O", 0.9837, 0.2057, 0.6594], ["O", 0.2204, 0.3528, 0.9605], ["O", 0.4748, 0.2376, 0.8424], ["O", 0.6145, 0.7877, 0.7846], ["O", 0.6385, 0.8407, 0.6068], ["O", 0.3036, 0.1896, 0.903], ["Sr", 0.5153, 0.968, 0.7512], ["Sr", 0.9717, 0.4004, 0.6316], ["Sr", 0.7472, 0.0224, 0.8608], ["O", 0.1762, 0.5404, 0.6578], ["Y", 0.0494, 0.3946, 0.8561], ["O", 0.6787, 0.8775, 0.727], ["Sr", 0.1596, 0.6638, 0.7008], ["Sr", 0.1515, 0.9973, 0.9371], ["O", 0.3817, 0.154, 0.9624], ["O", 0.3806, 0.8967, 0.709], ["O", 0.8557, 0.8762, 0.8473], ["O", 0.9699, 0.9739, 0.6044], ["O", 0.634, 0.526, 0.7232], ["Y", 0.8158, 0.0148, 0.6382], ["Y", 0.054, 0.4304, 0.7554], ["O", 0.3013, 0.8639, 0.7851], ["O", 0.4992, 0.6641, 0.9774], ["Sr", 0.8293, 0.146, 0.7086], ["O", 0.3641, 0.552, 0.7061], ["O", 0.6179, 0.1598, 0.9059], ["O", 0.0836, 0.6332, 0.7503], ["Y", 0.3756, 0.0389, 0.8136], ["Y", 0.8084, 0.1915, 0.7966], ["O", 0.5865, 0.4894, 0.7897], ["Sr", 0.015, 0.3246, 0.9318], ["O", 0.8852, 0.4097, 0.7842], ["O", 0.131, 0.8076, 0.9629], ["O", 0.3182, 0.3475, 0.6516], ["Y", 0.1787, 0.3806, 0.6853], ["Sr", 0.5119, 0.0017, 0.6196], ["Y", 0.5029, 0.0921, 0.6851], ["O", 0.9913, 0.9775, 0.7323], ["Sr", 0.7449, 0.3716, 0.8804], ["O", 0.7863, 0.5808, 0.8456], ["O", 0.9487, 0.961, 0.9617], ["O", 0.8938, 0.1749, 0.7561], ["Sr", 0.8133, 0.7499, 0.7015], ["Sr", 0.4405, 0.3667, 0.9382], ["Y", 0.825, 0.9353, 0.7625], ["O", 0.6775, 0.3842, 0.9616], ["O", 0.5922, 0.149, 0.7888], ["O", 0.6456, 0.8193, 0.8933], ["Sr", 0.777, 0.9655, 0.931], ["O", 0.1581, 0.5986, 0.837], ["O", 0.6106, 0.2557, 0.6036], ["O", 0.8023, 0.1678, 0.9599], ["O", 0.1904, 0.3101, 0.8524], ["O", 0.8982, 0.8941, 0.6575], ["O", 0.4708, 0.9255, 0.8426], ["O", 0.5136, 0.4841, 0.6051], ["O", 0.8989, 0.0571, 0.8025], ["Sr", 0.6818, 0.374, 0.8168], ["O", 0.9921, 0.4717, 0.8925], ["O", 0.6345, 0.0143, 0.6617], ["O", 0.2457, 0.4404, 0.7731], ["O", 0.286, 0.1283, 0.6021], ["Sr", 0.686, 0.3742, 0.7494], ["O", 0.852, 0.174, 0.605], ["Sr", 0.0861, 0.7256, 0.8714], ["Sr", 0.0906, 0.0852, 0.8765], ["Sr", 0.4934, 0.5887, 0.7518], ["Y", 0.4836, 0.4353, 0.6907], ["O", 0.6331, 0.1747, 0.7211], ["Sr", 0.1137, 0.0271, 0.6872], ["Y", 0.458, 0.2751, 0.6311], ["O", 0.8355, 0.269, 0.8402], ["O", 0.2975, 0.8059, 0.5924], ["Y", 0.7604, 0.7123, 0.8804], ["O", 0.5888, 0.6331, 0.6657], ["O", 0.4921, 0.9489, 0.9644], ["O", 0.5044, 0.61, 0.8403], ["Sr", 0.1335, 0.8661, 0.7474], ["Sr", 0.2871, 0.7399, 0.9443], ["O", 0.1796, 0.9464, 0.8429], ["Sr", 0.8976, 0.6063, 0.9385], ["Sr", 0.1146, 0.8821, 0.6262], ["O", 0.9174, 0.8034, 0.7877], ["O", 0.6378, 0.502, 0.9024]]}, "definitions": "The barrier for holes is the channel's valence edge less the insulator's, and that for electrons is the insulator's conduction edge less the channel's. By our own rule, the glass's valence edge passes over one filled level for every 20 anions, which in oxides usually puts it 0.2 to 0.7 eV under the highest, and with nitrogen can put it further. Its conduction edge passes over up to as many empty levels that are spread over fewer than ten atoms.", "run_times": ["r²SCAN and HSE06 on the channel's crystal (4 atoms): 11 s on 16 vCPUs (Intel Xeon).", "melt, quench and vibrations of the glass with PET-MAD, 6 runs (101 atoms): 1,297 to 1,345 s each on 4 vCPUs (AMD EPYC).", "r²SCAN relaxation of the glass in the DFT code, 6 runs (101 atoms): 209 to 614 s each on 16 vCPUs (AMD EPYC, Intel Xeon).", "levels of the glass in the DFT code, once with HSE06 and twice with dielectric-dependent PBE0, 6 runs (101 atoms): 263 to 509 s each on 16 vCPUs (AMD EPYC, Intel Xeon).", "melt and quench of the insulator on the channel with PET-MAD, 10 runs (278 atoms): 696 to 3,234 s each on 16 vCPUs (AMD EPYC, Intel Xeon).", "r²SCAN relaxation of the stack in the DFT code, 10 runs (368 atoms): 458 to 1,152 s each on 16 vCPUs (Intel Xeon)."]}